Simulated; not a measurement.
{"formula": "Hg(PF6)Br", "space_group": "P1", "property": "orbital make-up of the electronic states", "method": {"name": "r²SCAN+rVV10, with Löwdin's projections of the states", "program": "our DFT code", "known_error": "In our tests on 61 crystals, our DFT code and VASP agreed within 0.05 eV on a centre and 1 point on a share nine times in ten, but another choice of orbitals often changes a share by 10 to 60% of itself, and typically moves a centre by 0.1 eV, or by 0.3 for an early metal's d and 0.7 for a metal's p."}, "notes": ["Our DFT code projects the states on free atoms' orbitals, made orthogonal by Löwdin's method, and our own script averages over energy, so counts and shares are approximate.", "A shell's centre is the mean energy of the middle 80% of its filled states, over all its element's atoms, and its marks are the means around their 10% and 90% points. Its count includes its share of the bonds, so a formally empty shell has one too.", "What a shell has below the lowest energy that is counted, as in the 2s bands of N, O and F, is left out, so its count can be short.", "Energies are from the valence-band top, and states are counted down to −12 eV, or −17 for Hg 5d. A shell may have gaps between its marks, so its centre is a mean and needn't be a level. Weight in a distant band can pull a mark far out, and the centre too.", "The shares of the highest filled and the lowest empty state are means over any states that are degenerate with them. Those within 0.3 eV can differ, since a flatter band nearby can outweigh that state.", "These states are calculated without spin–orbit coupling, which would split Br 4p and Hg 5d.", "The remaining notes are on the crystal's structure and ground state.", "The gap of a halide in r²SCAN+rVV10 is typically 25 to 35% too narrow, by our tests."], "caution": "Some of these results are doubtful; see the notes after them.", "structure": {"cell": {"a": 4.604, "b": 5.21, "c": 5.836, "alpha": 93.14, "beta": 89.82, "gamma": 99.32}, "sites": [["Hg", "1a", 0, 0, 0], ["P", "1a", 0.9929, 0.4384, 0.6171], ["Br", "1a", 0.4855, 0.9139, 0.1646], ["F", "1a", 0.1324, 0.3696, 0.374], ["F", "1a", 0.1854, 0.7267, 0.631], ["F", "1a", 0.2594, 0.3297, 0.7489], ["F", "1a", 0.7307, 0.541, 0.4962], ["F", "1a", 0.8056, 0.1446, 0.6205], ["F", "1a", 0.8579, 0.4998, 0.872]], "relaxed_in": "r²SCAN+rVV10", "starting_structure": "a calculated one from the Alexandria database"}, "values": {"filled_shells": {"Hg 5d": {"electrons_per_atom": 9.9, "centre_eV": -4.92, "lower_mark_eV": -5.8, "upper_mark_eV": -3.2}, "P 3p": {"electrons_per_atom": 0.8, "centre_eV": -6.84, "lower_mark_eV": -7.0, "upper_mark_eV": -5.9}, "Br 4p": {"electrons_per_atom": 5.3, "centre_eV": -0.99, "lower_mark_eV": -4.7, "upper_mark_eV": -0.1}, "F 2p": {"electrons_per_atom": 5.6, "centre_eV": -3.72, "lower_mark_eV": -7.0, "upper_mark_eV": -1.7}}, "shares_within_0.3_eV_of_the_valence_band_top_percent": {"Br 4p": 91, "F 2p": 5, "Hg 5d": 3, "the rest": 1}, "shares_within_0.3_eV_of_the_conduction_band_bottom_percent": {"Br 4p": 27, "F 2p": 4, "Hg 5d": 2, "the rest": 67}, "shares_of_the_highest_filled_state_percent": {"Br 4p": 92, "Hg 5d": 4, "F 2p": 3}, "shares_of_the_lowest_empty_state_percent": {"Br 4p": 28, "F 2p": 2, "Hg 5d": 2, "the rest": 68}}, "ground_state": {"method": "r²SCAN+rVV10", "program": "our DFT code", "energy_above_hull_meV_per_atom": 0, "magnetic_order": "none"}, "notes_on_the_results": {"notes": ["The rest of the states lies in shells that aren't named, such as most elements' outer s, or in no orbital, as between the atoms. At the conduction-band bottom it is so large that the named shells are a poor description. Most metals' empty p shells aren't projected on, so their neighbours' counts and shares take in part of that weight.", "The remaining notes are on the crystal's structure and ground state.", "The crystal's strongest bonds, judged by their lengths, formed layers before its relaxation, and now form a three-dimensional network."]}, "run_times": {"this_property": ["Our DFT code, r²SCAN+rVV10 single point with density of states (9 atoms, 150 k-points, 1,320-point k-mesh for the density of states): 68 s on 16 vCPUs (Intel Xeon)."]}}